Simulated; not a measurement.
{"material": "Rh(001) on SiO₂(001) (α-cristobalite structure)", "family": "metal films on oxides and halides", "design": {"metal": "Rh(001)", "substrate": "cristobalite-SiO2(001)"}, "interface": "Rh(001) on SiO₂(001) (α-cristobalite structure)", "metal_structure": "fcc", "model": "A clean film on a clean face, at 0 K. It is strained to a common cell with at least six of its atoms to a layer, and never to a smaller one or a multiple of that, even where the two lattices match, so it usually meets the face at many different sites. The work of adhesion is the work to part them, or twice the metal's surface energy if that is less. The contact angle follows from it by the Young–Dupré equation.", "method": "r²SCAN+rVV10 with PAW, in the DFT code. The learned potential PET-MAD searched for the face's reconstruction and the film's placing, and DFT relaxed the lowest that it found, with the ceramic's lower half held and the film's outer layers rigid. There is no dipole correction. The film was laid on two reconstructions. The first is from a search of the face's smallest cell, and the second is the lowest that fits this cell from further searches, of larger cells too. The work is counted from the more stable interface, which is the first, to the lower of the two bare slabs and of the two free films. The structures, the distances and the work before the sides relax are that interface's. The ceramic's surface energy is that of the lowest reconstruction that PET-MAD found in short searches of the face's smallest cell and of larger ones, by r²SCAN+rVV10, with its own PAW datasets and a smooth cutoff centred on 540 eV. It was relaxed on the slab's top, and the underside's share was taken off, so that the value is for a slab with it on both faces. A longer search might lower it. Each material's crystal, the ceramic's surface energy and the metal's were calculated once beforehand, and aren't among this design's timed runs. The crystals are from the DFT code, and a surface energy whose method isn't given above is from the DFT code.", "check_against_measurements": {"summary": "The work of adhesion was compared with published wetting, mostly read at second hand (Harding 1970, Ogino 1973, Li 1992, Gladkikh 2015, and others). Nearly all is of liquid drops, whose works were divided by 0.78, the median ratio of the liquids' measured tensions to the calculated surface energies. On 46 pairs, changes were 0.73 J/m² off, against 0.84 for predicting none, but changes of substrate alone were no better than predicting none, and Fe, Co and Ni on silica came out about 1 J/m² too low. So the least change is supported only for a change of metal. A single contact angle, fitted to all pairs, does better, at 0.60. Pairs that reacted in the laboratory were left out, though some are allowed here, such as Ti on MgO. The angle was not scored, and the height and the barrier are unchecked. Three pairs that were found later, on Y₂O₃ and BaTiO₃, were missed by 0.4 to 0.6 J/m², and leave those figures nearly as they are. Only 16 of the listed crystals were compared, so the rest are unchecked, as are films of Sb, Bi and compounds.", "properties": {"work of adhesion": {"bar": "missed, with an error in a change of 0.73 J/m² where at most 0.45 was allowed, and 73% of signs right where 80% were needed", "least_change_taken_as_resolved": "0.8 J/m²"}}, "failed": {"a work of adhesion's change between two substrates": "an error in a change of 0.68 J/m², against a bar of 0.45 and 0.60 for predicting no change"}}, "caution": "Some of these results are doubtful; see the notes after them.", "work_of_adhesion_J_per_m2": 0.72, "work_to_part_J_per_m2": 0.72, "work_to_part_before_sides_relax_J_per_m2": 3.38, "work_to_part_by_PET_MAD_J_per_m2": null, "given_back_as_sides_relax_J_per_m2": null, "contact_angle_degrees": 140, "metal_surface_energy_J_per_m2": 3.08, "ceramic_surface_energy_mean_of_both_faces_J_per_m2": 0.92, "first_layer_above_highest_ceramic_atom_angstrom": 1.52, "first_layer_to_nearest_ceramic_atom": {"Rh–O": {"least_angstrom": 1.99, "mean_angstrom": 2.52, "film_atoms": 13, "film_atoms_near_the_least": 6, "near_means_within_angstrom": 0.35}, "Rh–Si": {"least_angstrom": 2.28, "mean_angstrom": 2.81, "film_atoms": 13, "film_atoms_near_the_least": 6, "near_means_within_angstrom": 0.35}}, "in_the_top_angstrom_of_a_cell_of_the_bare_face": "2 O and 1 Si, for the reconstruction under the film", "area_angstrom2": 95.9, "film_principal_strains": [0.0141, 0.0141], "angle_as_laid_between_film_shortest_in_plane_bond_and_face_shortest_repeat_degrees": 33.7, "k_mesh": [3, 3, 1], "electron_barrier_with_HSE06_edges_eV": 3.82, "ceramic_HSE06_gap_on_its_mesh_eV": 7.63, "barrier_range_over_the_middle_atoms_eV": 0.47, "barrier_definition": "The bulk's HSE06 conduction edge, lined up on the electrostatic potential at the slab's middle atoms, less the slab's r²SCAN+rVV10 Fermi level. The range is the span of those atoms' line-ups. That span is between single sites of a thin, relaxed slab, and isn't the mean's error. In 173 test designs the innermost atoms alone moved the mean by at most about 0.25 eV.", "crystals": ["SiO₂ is indexed in P41212, with a = 4.897 Å, c = 6.746 Å, as DFT relaxed it. It started from the Crystallography Open Database's entry 9009686, which PET-MAD relaxed first."], "structure_relaxed_by_PET_MAD": {"cell_angstrom": [[9.794, 0.0, 0.0], [0.0, 9.794, 0.0], [0.0, 0.0, 31.013]], "elements": ["O", "O", "O", "O", "Si", "Si", "Si", "Si", "O", "O", "O", "O", "O", "O", "O", "O", "Si", "Si", "Si", "Si", "O", "O", "O", "O", "O", "O", "O", "O", "Si", "Si", "Si", "Si", "O", "O", "O", "O", "O", "O", "O", "O", "Si", "Si", "Si", "Si", "O", "O", "O", "O", "O", "O", "O", "O", "Si", "Si", "Si", "Si", "O", "O", "O", "O", "O", "O", "O", "O", "Si", "Si", "Si", "Si", "O", "O", "O", "O", "O", "O", "O", "O", "Si", "Si", "Si", "Si", "O", "O", "O", "O", "O", "O", "O", "O", "Si", "Si", "Si", "Si", "O", "O", "O", "O", "Rh", "Rh", "Rh", "Rh", "Rh", "Rh", "Rh", "Rh", "Rh", "Rh", "Rh", "Rh", "Rh", "Rh", "Rh", "Rh", "Rh", "Rh", "Rh", "Rh", "Rh", "Rh", "Rh", "Rh", "Rh", "Rh", "Rh", "Rh", "Rh", "Rh", "Rh", "Rh", "Rh", "Rh", "Rh", "Rh", "Rh", "Rh", "Rh", "Rh", "Rh", "Rh", "Rh", "Rh", "Rh", "Rh", "Rh", "Rh", "Rh", "Rh", "Rh", "Rh"], "positions_angstrom": [[1.147, 1.602, 5.5], [1.147, 6.499, 5.5], [6.044, 1.602, 5.5], [6.044, 6.499, 5.5], [1.541, 2.886, 6.191], [1.541, 7.783, 6.191], [6.438, 2.886, 6.191], [6.438, 7.783, 6.191], [3.012, 3.51, 6.319], [3.012, 8.407, 6.319], [7.909, 3.51, 6.319], [7.909, 8.407, 6.319], [0.602, 3.776, 7.143], [0.602, 8.673, 7.143], [5.498, 3.776, 7.143], [5.498, 8.673, 7.143], [3.949, 3.969, 7.555], [3.949, 8.866, 7.555], [8.846, 3.969, 7.555], [8.846, 8.866, 7.555], [3.718, 0.605, 7.981], [3.718, 5.502, 7.981], [8.615, 0.605, 7.981], [8.615, 5.502, 7.981], [3.603, 3.058, 8.854], [3.603, 7.955, 8.854], [8.5, 3.058, 8.854], [8.5, 7.955, 8.854], [3.369, 1.516, 9.265], [3.369, 6.412, 9.265], [8.266, 1.516, 9.265], [8.266, 6.412, 9.265], [1.819, 1.313, 9.672], [1.819, 6.21, 9.672], [6.716, 1.313, 9.672], [6.716, 6.21, 9.672], [4.269, 1.137, 10.552], [4.269, 6.034, 10.552], [9.166, 1.137, 10.552], [9.166, 6.034, 10.552], [0.919, 0.921, 10.955], [0.919, 5.818, 10.955], [5.816, 0.921, 10.955], [5.816, 5.818, 10.955], [1.147, 4.272, 11.356], [1.147, 9.169, 11.356], [6.044, 4.272, 11.356], [6.044, 9.169, 11.356], [1.322, 1.832, 12.231], [1.34, 6.735, 12.228], [6.159, 1.822, 12.243], [6.131, 6.71, 12.26], [1.492, 3.379, 12.667], [1.547, 8.283, 12.649], [6.378, 3.362, 12.662], [6.39, 8.257, 12.631], [3.002, 3.694, 13.14], [3.056, 8.572, 13.15], [7.903, 3.524, 13.154], [7.968, 8.432, 12.911], [0.558, 3.668, 13.951], [0.594, 8.654, 13.898], [5.458, 3.719, 13.937], [5.524, 8.676, 13.934], [3.945, 3.983, 14.419], [3.998, 8.885, 14.433], [8.826, 3.831, 14.443], [8.824, 8.852, 14.203], [3.798, 0.598, 14.99], [3.846, 5.506, 14.94], [8.492, 0.588, 14.587], [8.599, 5.367, 14.874], [3.542, 3.073, 15.686], [3.651, 7.943, 15.692], [8.531, 2.87, 15.73], [8.406, 7.945, 15.455], [3.436, 1.568, 16.233], [3.486, 6.434, 16.205], [8.302, 1.292, 16.03], [8.258, 6.453, 16.005], [1.947, 1.343, 16.805], [1.962, 6.17, 16.657], [6.831, 1.01, 16.634], [6.734, 6.288, 16.498], [4.448, 1.39, 17.499], [4.386, 6.133, 17.543], [9.334, 0.595, 17.073], [9.243, 6.301, 17.263], [0.955, 0.618, 17.875], [0.924, 6.02, 17.885], [5.834, 0.55, 17.831], [5.995, 5.832, 17.861], [0.829, 4.453, 18.409], [1.624, 8.942, 18.255], [6.157, 4.221, 18.061], [5.506, 8.758, 17.905], [8.692, 9.008, 19.956], [10.254, 11.254, 19.977], [7.982, 2.936, 19.96], [9.401, 5.212, 19.982], [10.953, 7.442, 19.712], [12.488, 9.752, 19.921], [13.989, 12.015, 19.908], [11.771, 3.675, 19.898], [13.24, 5.985, 19.845], [14.816, 8.315, 19.834], [6.466, 10.55, 20.03], [15.498, 4.402, 20.0], [7.113, 6.678, 19.828], [6.85, 8.613, 21.764], [8.369, 10.89, 21.79], [6.086, 2.596, 21.805], [7.602, 4.868, 21.762], [9.11, 7.119, 21.727], [10.599, 9.36, 21.759], [12.125, 11.658, 21.752], [9.848, 3.365, 21.793], [11.404, 5.672, 21.682], [12.912, 7.863, 21.714], [14.319, 10.116, 21.731], [13.602, 4.09, 21.724], [15.126, 6.379, 21.721], [8.726, 9.002, 23.619], [10.233, 11.262, 23.619], [7.973, 2.975, 23.619], [9.48, 5.235, 23.619], [10.987, 7.495, 23.619], [12.493, 9.755, 23.619], [14.0, 12.015, 23.619], [11.74, 3.728, 23.619], [13.247, 5.988, 23.619], [14.754, 8.248, 23.619], [6.466, 10.509, 23.619], [15.507, 4.482, 23.619], [7.22, 6.742, 23.619], [6.843, 8.625, 25.513], [8.35, 10.885, 25.513], [6.09, 2.598, 25.513], [7.596, 4.858, 25.513], [9.103, 7.118, 25.513], [10.61, 9.379, 25.513], [12.117, 11.639, 25.513], [9.857, 3.352, 25.513], [11.363, 5.612, 25.513], [12.87, 7.872, 25.513], [14.377, 10.132, 25.513], [13.624, 4.105, 25.513], [15.13, 6.365, 25.513]]}, "structure_relaxed_by_DFT": {"cell_angstrom": [[9.794, 0.0, 0.0], [0.0, 9.794, 0.0], [0.0, 0.0, 31.013]], "elements": ["O", "O", "O", "O", "Si", "Si", "Si", "Si", "O", "O", "O", "O", "O", "O", "O", "O", "Si", "Si", "Si", "Si", "O", "O", "O", "O", "O", "O", "O", "O", "Si", "Si", "Si", "Si", "O", "O", "O", "O", "O", "O", "O", "O", "Si", "Si", "Si", "Si", "O", "O", "O", "O", "O", "O", "O", "O", "Si", "Si", "Si", "Si", "O", "O", "O", "O", "O", "O", "O", "O", "Si", "Si", "Si", "Si", "O", "O", "O", "O", "O", "O", "O", "O", "Si", "Si", "Si", "Si", "O", "O", "O", "O", "O", "O", "O", "O", "Si", "Si", "Si", "Si", "O", "O", "O", "O", "Rh", "Rh", "Rh", "Rh", "Rh", "Rh", "Rh", "Rh", "Rh", "Rh", "Rh", "Rh", "Rh", "Rh", "Rh", "Rh", "Rh", "Rh", "Rh", "Rh", "Rh", "Rh", "Rh", "Rh", "Rh", "Rh", "Rh", "Rh", "Rh", "Rh", "Rh", "Rh", "Rh", "Rh", "Rh", "Rh", "Rh", "Rh", "Rh", "Rh", "Rh", "Rh", "Rh", "Rh", "Rh", "Rh", "Rh", "Rh", "Rh", "Rh", "Rh", "Rh"], "positions_angstrom": [[1.147, 1.602, 5.5], [1.147, 6.499, 5.5], [6.044, 1.602, 5.5], [6.044, 6.499, 5.5], [1.541, 2.886, 6.191], [1.541, 7.783, 6.191], [6.438, 2.886, 6.191], [6.438, 7.783, 6.191], [3.012, 3.51, 6.319], [3.012, 8.407, 6.319], [7.909, 3.51, 6.319], [7.909, 8.407, 6.319], [0.602, 3.776, 7.143], [0.602, 8.673, 7.143], [5.498, 3.776, 7.143], [5.498, 8.673, 7.143], [3.949, 3.969, 7.555], [3.949, 8.866, 7.555], [8.846, 3.969, 7.555], [8.846, 8.866, 7.555], [3.718, 0.605, 7.981], [3.718, 5.502, 7.981], [8.615, 0.605, 7.981], [8.615, 5.502, 7.981], [3.603, 3.058, 8.854], [3.603, 7.955, 8.854], [8.5, 3.058, 8.854], [8.5, 7.955, 8.854], [3.369, 1.516, 9.265], [3.369, 6.412, 9.265], [8.266, 1.516, 9.265], [8.266, 6.412, 9.265], [1.819, 1.313, 9.672], [1.819, 6.21, 9.672], [6.716, 1.313, 9.672], [6.716, 6.21, 9.672], [4.269, 1.137, 10.552], [4.269, 6.034, 10.552], [9.166, 1.137, 10.552], [9.166, 6.034, 10.552], [0.919, 0.921, 10.955], [0.919, 5.818, 10.955], [5.816, 0.921, 10.955], [5.816, 5.818, 10.955], [1.147, 4.272, 11.356], [1.147, 9.169, 11.356], [6.044, 4.272, 11.356], [6.044, 9.169, 11.356], [1.335, 1.834, 12.225], [1.347, 6.739, 12.224], [6.164, 1.821, 12.238], [6.132, 6.711, 12.256], [1.506, 3.381, 12.667], [1.554, 8.288, 12.655], [6.389, 3.359, 12.661], [6.4, 8.256, 12.629], [3.022, 3.709, 13.117], [3.066, 8.589, 13.146], [7.923, 3.523, 13.124], [7.985, 8.424, 12.876], [0.573, 3.672, 13.948], [0.598, 8.662, 13.9], [5.473, 3.706, 13.941], [5.541, 8.683, 13.931], [3.957, 3.992, 14.408], [4.014, 8.897, 14.433], [8.833, 3.839, 14.425], [8.818, 8.86, 14.181], [3.833, 0.612, 14.989], [3.887, 5.518, 14.919], [8.479, 0.602, 14.532], [8.599, 5.384, 14.819], [3.506, 3.09, 15.661], [3.652, 7.947, 15.676], [8.521, 2.879, 15.702], [8.365, 7.959, 15.42], [3.41, 1.587, 16.215], [3.497, 6.437, 16.187], [8.273, 1.295, 15.984], [8.249, 6.458, 15.965], [1.918, 1.315, 16.738], [1.97, 6.156, 16.602], [6.782, 1.023, 16.542], [6.727, 6.262, 16.452], [4.42, 1.456, 17.497], [4.387, 6.13, 17.536], [9.298, 0.582, 17.018], [9.257, 6.322, 17.197], [0.924, 0.604, 17.824], [0.928, 6.005, 17.829], [5.811, 0.576, 17.771], [6.011, 5.794, 17.826], [0.819, 4.415, 18.294], [1.606, 8.915, 18.175], [6.138, 4.162, 17.965], [5.412, 8.796, 17.798], [8.694, 9.024, 19.851], [10.249, 11.272, 19.909], [7.971, 2.938, 19.88], [9.404, 5.205, 19.857], [10.96, 7.446, 19.646], [12.472, 9.75, 19.804], [13.981, 12.006, 19.777], [11.782, 3.681, 19.784], [13.246, 5.982, 19.745], [14.822, 8.312, 19.718], [6.478, 10.546, 19.949], [15.503, 4.412, 19.888], [7.132, 6.687, 19.78], [6.851, 8.607, 21.666], [8.371, 10.889, 21.692], [6.074, 2.601, 21.704], [7.592, 4.852, 21.671], [9.118, 7.12, 21.632], [10.61, 9.363, 21.67], [12.126, 11.658, 21.659], [9.854, 3.373, 21.693], [11.4, 5.665, 21.604], [12.913, 7.867, 21.632], [14.319, 10.111, 21.638], [13.612, 4.097, 21.629], [15.116, 6.383, 21.638], [8.728, 9.006, 23.523], [10.235, 11.266, 23.523], [7.975, 2.979, 23.523], [9.482, 5.239, 23.523], [10.988, 7.499, 23.523], [12.495, 9.759, 23.523], [14.002, 12.02, 23.523], [11.742, 3.732, 23.523], [13.249, 5.992, 23.523], [14.755, 8.253, 23.523], [6.468, 10.513, 23.523], [15.509, 4.486, 23.523], [7.222, 6.746, 23.523], [6.845, 8.629, 25.417], [8.352, 10.889, 25.417], [6.092, 2.602, 25.417], [7.598, 4.862, 25.417], [9.105, 7.123, 25.417], [10.612, 9.383, 25.417], [12.119, 11.643, 25.417], [9.858, 3.356, 25.417], [11.365, 5.616, 25.417], [12.872, 7.876, 25.417], [14.379, 10.136, 25.417], [13.625, 4.109, 25.417], [15.132, 6.369, 25.417]]}, "notes_on_the_results": {"warnings": ["The film lies on a reconstruction that, when bare, is 0.96 J/m² above the other. The work to part assumes that the face has time to rebuild as it's bared, and would be 1.68 J/m² if it hadn't. A film that is laid cold may stay on the lower reconstruction, where it takes 0.35 J/m² to part.", "The face's reconstructions come from short searches, so the film or the bare face may prefer yet another."], "why_null": "work_to_part_by_PET_MAD_J_per_m2 and given_back_as_sides_relax_J_per_m2 weren't calculated for the slabs that give the work to part."}, "run_times": ["search of a film's placings with PET-MAD (148 atoms): 229 s on 16 vCPUs (AMD EPYC).", "r²SCAN+rVV10 relaxation of a slab, 7 runs (52 to 148 atoms): 52 to 1,464 s each on 16 vCPUs (AMD EPYC, Intel Xeon).", "r²SCAN+rVV10 single point of a bare slab, 2 runs (96 atoms): 49 to 81 s each on 16 vCPUs (Intel Xeon).", "r²SCAN+rVV10 single point of a bare film in the DFT code, 2 runs (52 atoms): 109 to 136 s each on 16 vCPUs (Intel Xeon).", "r²SCAN+rVV10 single point of a joined cell, 2 runs (148 atoms): 103 to 130 s each on 16 vCPUs (AMD EPYC, Intel Xeon).", "r²SCAN+rVV10 single point of a crystal (12 atoms): 40 s on 16 vCPUs (Intel Xeon).", "HSE06 single point of a crystal (12 atoms): 16 s on 16 vCPUs (Intel Xeon).", "search of a film's placings with PET-MAD (148 atoms): 122 s on 16 vCPUs (AMD EPYC).", "r²SCAN+rVV10 relaxation of a joined cell (148 atoms): 387 s on 16 vCPUs (Intel Xeon).", "r²SCAN+rVV10 relaxation of a bare slab, 2 runs (96 atoms): 106 to 134 s each on 16 vCPUs (Intel Xeon).", "r²SCAN+rVV10 relaxation of a bare film in the DFT code, 2 runs (52 atoms): 202 to 322 s each on 16 vCPUs (AMD EPYC, Intel Xeon)."]}